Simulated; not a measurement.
{"material": "amorphous SiO₂/largely crystalline HfO₂ with an oxide layer of 50% Ac and 50% Tl, at 3.6×10¹⁴ cations/cm²", "family": "thinner and thicker dipole layers between amorphous silica and largely crystalline hafnia", "design": {"dopant": "Ac", "codopant": "Tl", "share": 50, "cations": 4}, "added_cations_1e14_per_cm2": {"Ac": 1.81, "Tl": 1.81}, "method": "Learned potentials made this structure. NEP89 quenched the two films, and PET-MAD relaxed them, and then, with every mass set to 25 u, melted the middle of the stack at 5000 K, held it at 3200 K for 4.5 ps, cooled it to 1400 K in 9 ps and then to 100 K, and relaxed it. r²SCAN at 500 eV (PAW, Γ point, dipole correction) then relaxed it for up to 12 steps, towards 0.12 eV/Å. Atoms tagged 0 stayed where the potentials put them, and those tagged 2 moved as one body. The undoped stacks' and crystalline oxides' values were calculated beforehand in the DFT code, with the same PAW files. A threshold shift is the vacuum step of a blank, which is the same stack with a layer of HfO₂, less this stack's. The blank's layer has as many cations as this one. What HSE06 adds to the blank is taken from a blank with eight. No cell was tested for whether bonds still join the silica to the hafnia.", "check_against_measurements": "At this dose the method failed its check. With La, Al and Y, mean shifts from the blank were 0.165 V off, where predicting no shift gives 0.166, though the three came out in the measured order. From the stack with no layer, which wasn't the check's zero, they were 0.05 V off. The measured values were interpolated or scaled from other doses, and the other elements and quantities are unchecked at this one. No measured shift was compared for Ac. No measured shift was compared for Tl.", "limits": "There is no silicon channel, gate metal or fixed charge, and the layer was put at the interface by hand. The potentials have no explicit long-range electrostatics. PET-MAD's energies favour large dipoles more than r²SCAN's do, so it probably exaggerates differences between layers. The slab's free faces can set its gap. The melt's height is fixed by an assumed volume for each oxide, which the added thickness mostly repeats.", "note": "This is one small glass. Its step scatters from glass to glass by 0.6 to 1.2 V, depending on the layer, so only the mean of many is a prediction. A state's shares are as the DFT code divides it among the atoms, and another division would give other shares.", "zero_of_the_shifts": "The blank only adds HfO₂ to HfO₂, which should shift nothing, yet its vacuum step lies 0.21 ± 0.05 V from that of the stack with no layer, for an unknown cause. So the zero of these shifts is unsure by about that much, and those from the blank were mostly more negative than the measured ones.", "threshold_shift_of_all_cells_V": {"mean": -0.551, "standard_error": 0.073, "cells": 127, "mean_from_the_stack_with_no_layer": -0.332}, "r2SCAN": {"vacuum_step_hafnia_less_silica_eV": -1.505, "slab_gap_eV": 3.782, "highest_filled_state_shares": {"O": 0.76, "Si": 0.01, "Hf": 0.03, "Tl": 0.19, "Ac": 0.02}, "lowest_empty_state_shares": {"O": 0.47, "Si": 0.0, "Hf": 0.52, "Tl": 0.01, "Ac": 0.0}, "threshold_shift_V": 0.82, "largest_force_left_eV_per_angstrom": 0.102, "dopants": {"Ac": {"effective_coordination_number": 6.42, "oxygen_bond_angstrom": 2.581, "share_of_its_oxygens_on_Si": 0.54, "share_of_its_oxygens_on_Hf": 0.69}, "Tl": {"effective_coordination_number": 4.8, "oxygen_bond_angstrom": 2.812, "share_of_its_oxygens_on_Si": 0.36, "share_of_its_oxygens_on_Hf": 0.73}}, "Si_O_Si_bridges": 45, "oxygens_on_one_Si": 6, "O_O_bonds": 0}, "structure_from_the_learned_potentials": {"cell_angstrom": [10.5, 10.5, 28.0], "elements": "O O O Si O Si Si Si O O O O O O Si O Si Si O O O O O O Si O Si O O Si Si Si O Si O O O Si Si O O O O O O O O Si O O O Si O Si O O O O O O Si O Si O Si O Si O Si O Si O O O O O O O Hf O O O O O O Hf Hf Hf O Hf O Hf O O Hf O O O O O O O O O O Hf O O Hf O O O O Hf O Hf Hf O O O O Hf O Hf O O Hf O O O Hf Hf O O Hf Hf Hf Hf O Hf Hf O O Hf Tl O Ac Ac O O O Tl", "tags": "10100011111111100111100011000101010111110011101110101110000000100111000011211211212212221111122212121121122211221111222221211221111121222221222111111111", "positions_angstrom": [[5.647, 7.138, 11.726], [4.009, 0.845, 5.782], [1.468, 1.662, 12.255], [4.506, 9.771, 5.897], [3.148, 3.468, 6.249], [2.521, 4.906, 6.846], [3.339, 4.881, 9.757], [9.081, 2.976, 9.299], [5.173, 9.994, 12.083], [10.028, 5.834, 10.664], [9.607, 2.564, 12.961], [10.153, 9.004, 12.722], [0.893, 8.303, 10.309], [8.458, 7.024, 12.334], [4.969, 10.217, 13.651], [4.399, 2.02, 8.142], [7.486, 9.611, 6.088], [3.985, 2.118, 9.755], [5.19, 8.824, 14.46], [3.376, 0.886, 10.669], [7.993, 8.528, 14.415], [7.993, 0.663, 5.947], [10.472, 0.589, 6.332], [8.596, 8.468, 5.674], [6.53, 10.304, 11.276], [7.392, 6.026, 10.129], [9.773, 7.464, 6.23], [3.448, 8.718, 5.186], [9.188, 4.302, 8.359], [2.656, 0.579, 12.119], [3.411, 1.947, 6.844], [8.689, 6.744, 10.717], [0.634, 7.739, 5.34], [0.272, 2.744, 11.91], [2.069, 1.305, 7.503], [2.142, 9.536, 12.194], [1.196, 6.937, 12.478], [8.6, 8.555, 12.913], [0.949, 5.679, 11.439], [7.798, 3.276, 10.193], [2.666, 6.396, 6.138], [0.243, 10.16, 8.727], [7.722, 9.475, 11.95], [2.927, 3.331, 9.978], [2.195, 5.771, 10.439], [9.349, 5.873, 6.157], [6.094, 9.946, 9.763], [0.971, 8.472, 11.923], [8.933, 8.181, 9.954], [8.902, 1.745, 8.225], [5.306, 2.627, 10.466], [9.834, 4.478, 6.871], [4.826, 5.27, 10.213], [6.676, 2.849, 11.249], [10.327, 2.687, 10.326], [1.863, 9.152, 7.026], [10.144, 7.732, 7.807], [6.03, 9.548, 5.315], [9.42, 3.087, 6.066], [0.948, 4.583, 7.02], [9.185, 1.55, 6.625], [3.348, 5.159, 8.203], [5.834, 6.546, 10.254], [7.209, 9.273, 7.651], [2.166, 7.961, 5.912], [7.047, 1.303, 11.647], [10.293, 8.632, 9.152], [6.602, 3.803, 12.548], [1.078, 0.036, 7.387], [4.611, 9.432, 7.495], [5.838, 8.989, 8.449], [5.655, 7.423, 8.838], [5.001, 10.26, 16.583], [0.392, 5.941, 16.885], [1.726, 4.327, 22.762], [3.733, 2.407, 17.645], [7.163, 9.431, 17.629], [4.165, 0.818, 22.812], [9.101, 5.054, 16.776], [4.364, 4.574, 15.022], [1.762, 2.58, 20.805], [6.26, 2.913, 16.78], [1.725, 0.827, 22.758], [6.978, 7.821, 22.763], [8.501, 0.616, 15.737], [5.603, 4.321, 21.289], [0.355, 4.324, 21.286], [8.271, 6.07, 22.386], [0.61, 4.238, 19.149], [6.989, 2.646, 18.623], [8.586, 1.51, 18.525], [1.504, 6.084, 18.526], [8.039, 4.461, 18.373], [4.168, 4.32, 22.813], [5.603, 0.819, 21.29], [9.416, 0.823, 22.814], [5.706, 7.829, 19.203], [1.764, 9.572, 20.804], [3.534, 0.591, 13.598], [9.419, 4.322, 22.812], [9.491, 3.15, 16.339], [0.201, 7.866, 19.223], [9.734, 2.575, 20.996], [6.122, 0.675, 14.327], [8.357, 7.01, 18.05], [8.269, 9.57, 22.388], [9.739, 9.575, 20.999], [4.486, 2.57, 20.999], [1.47, 9.428, 18.478], [9.977, 9.683, 17.64], [7.013, 6.072, 20.803], [9.737, 6.072, 20.993], [5.677, 5.974, 16.963], [9.897, 1.26, 17.143], [2.578, 7.747, 18.149], [1.952, 2.792, 18.665], [8.268, 2.572, 22.389], [4.488, 9.569, 20.996], [7.014, 9.566, 20.805], [6.978, 4.324, 22.759], [1.727, 7.821, 22.756], [6.979, 9.822, 15.619], [1.764, 6.069, 20.8], [6.644, 6.041, 18.656], [1.379, 2.022, 16.851], [4.488, 6.07, 20.996], [0.352, 0.825, 21.289], [5.834, 0.919, 19.204], [3.296, 10.456, 18.489], [5.619, 4.285, 19.145], [5.228, 9.698, 18.516], [3.225, 0.756, 16.613], [9.419, 7.82, 22.809], [0.761, 0.966, 19.072], [0.355, 7.821, 21.284], [5.606, 7.819, 21.289], [3.019, 6.069, 22.385], [3.018, 2.571, 22.387], [4.168, 7.819, 22.813], [4.674, 4.215, 16.909], [3.019, 9.568, 22.387], [7.011, 2.57, 20.806], [6.975, 0.82, 22.759], [8.712, 8.79, 18.785], [1.647, 4.121, 14.915], [1.826, 9.877, 16.482], [6.058, 6.107, 13.845], [7.8, 2.676, 14.443], [2.86, 4.716, 17.945], [7.99, 5.18, 15.158], [0.957, 4.245, 12.184], [2.721, 7.704, 15.488]]}, "structure_after_r2SCAN": {"cell_angstrom": [10.5, 10.5, 28.0], "elements": "O O O Si O Si Si Si O O O O O O Si O Si Si O O O O O O Si O Si O O Si Si Si O Si O O O Si Si O O O O O O O O Si O O O Si O Si O O O O O O Si O Si O Si O Si O Si O Si O O O O O O O Hf O O O O O O Hf Hf Hf O Hf O Hf O O Hf O O O O O O O O O O Hf O O Hf O O O O Hf O Hf Hf O O O O Hf O Hf O O Hf O O O Hf Hf O O Hf Hf Hf Hf O Hf Hf O O Hf Tl O Ac Ac O O O Tl", "tags": "10100011111111100111100011000101010111110011101110101110000000100111000011211211212212221111122212121121122211221111222221211221111121222221222111111111", "positions_angstrom": [[5.624, 7.188, 11.638], [4.009, 0.845, 5.782], [1.406, 1.675, 12.249], [4.506, 9.771, 5.897], [3.148, 3.468, 6.249], [2.521, 4.906, 6.846], [3.374, 4.884, 9.756], [9.02, 2.982, 9.279], [5.095, 10.175, 11.958], [10.058, 5.866, 10.583], [9.606, 2.674, 12.958], [10.108, 9.035, 12.641], [0.906, 8.3, 10.277], [8.467, 7.013, 12.284], [4.926, 10.275, 13.538], [4.399, 2.02, 8.142], [7.486, 9.611, 6.088], [3.913, 2.086, 9.74], [5.216, 8.849, 14.252], [3.203, 0.86, 10.583], [8.002, 8.515, 14.372], [7.993, 0.663, 5.947], [10.472, 0.589, 6.332], [8.596, 8.468, 5.674], [6.524, 10.354, 11.225], [7.415, 6.028, 10.074], [9.773, 7.464, 6.23], [3.448, 8.718, 5.186], [9.188, 4.302, 8.359], [2.573, 0.585, 12.078], [3.411, 1.947, 6.844], [8.698, 6.75, 10.672], [0.634, 7.739, 5.34], [0.24, 2.783, 11.879], [2.069, 1.305, 7.503], [2.109, 9.532, 12.199], [1.159, 6.948, 12.451], [8.57, 8.543, 12.861], [0.969, 5.711, 11.373], [7.647, 3.287, 10.024], [2.666, 6.396, 6.138], [0.243, 10.16, 8.727], [7.617, 9.438, 11.948], [2.912, 3.347, 9.963], [2.274, 5.823, 10.45], [9.349, 5.873, 6.157], [6.093, 9.978, 9.72], [0.938, 8.479, 11.89], [8.928, 8.212, 9.948], [8.902, 1.745, 8.225], [5.209, 2.473, 10.554], [9.834, 4.478, 6.871], [4.887, 5.213, 10.172], [6.632, 2.84, 11.174], [10.237, 2.691, 10.324], [1.863, 9.152, 7.026], [10.144, 7.732, 7.807], [6.03, 9.548, 5.315], [9.42, 3.087, 6.066], [0.948, 4.583, 7.02], [9.185, 1.55, 6.625], [3.348, 5.159, 8.203], [5.854, 6.528, 10.218], [7.209, 9.273, 7.651], [2.166, 7.961, 5.912], [7.151, 1.321, 11.56], [10.287, 8.64, 9.143], [6.558, 3.854, 12.412], [1.078, 0.036, 7.387], [4.611, 9.432, 7.495], [5.838, 8.989, 8.449], [5.655, 7.423, 8.838], [4.87, 10.3, 16.31], [0.368, 6.074, 16.617], [1.626, 4.4, 22.448], [3.619, 2.451, 17.273], [7.044, 9.497, 17.414], [4.065, 0.891, 22.498], [9.075, 5.153, 16.618], [4.256, 4.539, 14.776], [1.661, 2.654, 20.492], [6.186, 2.963, 16.525], [1.625, 0.9, 22.445], [6.878, 7.895, 22.449], [8.438, 0.665, 15.522], [5.503, 4.395, 20.975], [0.254, 4.397, 20.973], [8.171, 6.144, 22.073], [0.526, 4.306, 18.832], [6.922, 2.708, 18.352], [8.449, 1.487, 18.306], [1.471, 6.158, 18.252], [7.928, 4.537, 18.165], [4.068, 4.393, 22.499], [5.502, 0.893, 20.976], [9.316, 0.896, 22.501], [5.57, 7.889, 18.9], [1.663, 9.645, 20.491], [3.454, 0.607, 13.588], [9.318, 4.395, 22.498], [9.43, 3.228, 16.234], [0.124, 7.918, 18.925], [9.634, 2.648, 20.683], [6.062, 0.749, 14.182], [8.267, 7.077, 17.783], [8.169, 9.643, 22.074], [9.639, 9.648, 20.685], [4.386, 2.643, 20.685], [1.391, 9.482, 18.149], [9.884, 9.727, 17.361], [6.913, 6.146, 20.49], [9.637, 6.146, 20.68], [5.569, 6.043, 16.64], [9.787, 1.318, 16.915], [2.552, 7.825, 17.925], [1.877, 2.83, 18.346], [8.168, 2.645, 22.076], [4.388, 9.642, 20.683], [6.914, 9.64, 20.492], [6.877, 4.397, 22.446], [1.627, 7.894, 22.442], [6.933, 9.869, 15.432], [1.664, 6.142, 20.486], [6.528, 6.124, 18.34], [1.287, 2.003, 16.56], [4.388, 6.143, 20.683], [0.252, 0.899, 20.975], [5.692, 1.001, 18.9], [3.145, 10.578, 18.174], [5.499, 4.362, 18.843], [5.057, 9.776, 18.233], [3.091, 0.801, 16.218], [9.319, 7.894, 22.495], [0.629, 1.035, 18.786], [0.255, 7.894, 20.97], [5.506, 7.893, 20.976], [2.919, 6.142, 22.071], [2.918, 2.645, 22.074], [4.068, 7.892, 22.499], [4.578, 4.242, 16.65], [2.919, 9.642, 22.073], [6.911, 2.644, 20.493], [6.875, 0.894, 22.446], [8.624, 8.869, 18.515], [1.559, 4.207, 14.732], [1.752, 9.857, 16.154], [5.974, 6.21, 13.806], [7.697, 2.78, 14.326], [2.79, 4.76, 17.683], [7.964, 5.269, 15.041], [0.983, 4.261, 12.079], [2.643, 7.707, 15.234]]}, "run_times": ["melt and quench of 2 cells with the learned potential PET-MAD, 64 runs (152 atoms): 2,760 to 8,044 s each on 4 vCPUs (AMD EPYC).", "r²SCAN relaxation, 127 runs (152 atoms): 263 to 1,882 s each on 16 vCPUs (AMD EPYC, Intel Xeon).", "HSE06 single point, 4 runs (152 atoms): 665 to 1,235 s each on 16 vCPUs (AMD EPYC, Intel Xeon)."]}